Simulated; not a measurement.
{"formula": "K2TiSeS2", "space_group": "Cmcm", "property": "orbital make-up of the electronic states", "method": {"name": "r²SCAN+rVV10, with Löwdin's projections of the states", "program": "our DFT code", "known_error": "In our tests on 61 crystals, our DFT code and VASP agreed within 0.05 eV on a centre and 1 point on a share nine times in ten, but another choice of orbitals often changes a share by 10 to 60% of itself, and typically moves a centre by 0.1 eV, or by 0.3 for an early metal's d and 0.7 for a metal's p."}, "notes": ["Our DFT code projects the states on free atoms' orbitals, made orthogonal by Löwdin's method, and our own script averages over energy, so counts and shares are approximate.", "A shell's centre is the mean energy of the middle 80% of its filled states, over all its element's atoms, and its marks are the means around their 10% and 90% points. Its count includes its share of the bonds, so a formally empty shell has one too.", "Energies are from the valence-band top, and states are counted down to −17 eV. A shell may have gaps between its marks, so its centre is a mean and needn't be a level. Weight in a distant band can pull a mark far out, and the centre too.", "The shares of the highest filled and the lowest empty state are means over any states that are degenerate with them. Those within 0.3 eV can differ, since a flatter band nearby can outweigh that state.", "The rest of the states lies in shells that aren't named, such as most elements' outer s, or in no orbital, as between the atoms. Most metals' empty p shells aren't projected on, so their neighbours' counts and shares take in part of that weight.", "These states are calculated without spin–orbit coupling, which would split Se 4p.", "The remaining notes are on the crystal's structure and ground state.", "The gap in r²SCAN+rVV10 is typically 20 to 30% too narrow, by our tests."], "structure": {"cell": {"a": 11.48, "b": 8.625, "c": 6.467}, "sites": [["K", "8g", 0.1609, 0.1747, 0.25], ["Ti", "4c", 0, 0.58, 0.25], ["Se", "4c", 0, 0.8517, 0.25], ["S", "8e", 0.3589, 0, 0]], "relaxed_in": "r²SCAN+rVV10", "starting_structure": "a calculated one from the Open Quantum Materials Database"}, "values": {"filled_shells": {"K 3p": {"electrons_per_atom": 6.0, "centre_eV": -13.49, "lower_mark_eV": -13.7, "upper_mark_eV": -13.3}, "Ti 3d": {"electrons_per_atom": 2.7, "centre_eV": -2.38, "lower_mark_eV": null, "upper_mark_eV": -1.1}, "Se 4p": {"electrons_per_atom": 4.9, "centre_eV": -1.46, "lower_mark_eV": -2.4, "upper_mark_eV": -0.6}, "S 3p": {"electrons_per_atom": 4.9, "centre_eV": -2.3, "lower_mark_eV": -3.7, "upper_mark_eV": -0.7}}, "shares_within_0.3_eV_of_the_valence_band_top_percent": {"S 3p": 49, "Se 4p": 44, "Ti 3d": 5, "the rest": 2}, "shares_within_0.3_eV_of_the_conduction_band_bottom_percent": {"Ti 3d": 82, "S 3p": 9, "Se 4p": 2, "the rest": 8}, "shares_of_the_highest_filled_state_percent": {"Se 4p": 51, "S 3p": 46, "Ti 3d": 2, "the rest": 2}, "shares_of_the_lowest_empty_state_percent": {"Ti 3d": 82, "S 3p": 6, "Se 4p": 2, "the rest": 10}}, "ground_state": {"method": "r²SCAN+rVV10", "program": "our DFT code", "energy_above_hull_meV_per_atom": 0, "magnetic_order": "none"}, "notes_on_the_results": {"notes": ["Part of Ti 3d lies far down, among the s bands, which pull its lower mark down to −6.7 eV, so that isn't given as a value.", "The highest energy at which K 3p holds most of the states is −13.37 eV, and the next band begins 0.50 eV above that.", "The remaining notes are on the crystal's structure and ground state.", "The crystal's relaxation began in space group C2/c with 12 atoms in the primitive cell, and ended within 0.03 Å of the higher symmetry of space group Cmcm."]}, "run_times": {"this_property": ["Our DFT code, r²SCAN+rVV10 single point with density of states (12 atoms, 4×4×4 k-mesh, 576-point k-mesh for the density of states): 45 s on 16 vCPUs (Intel Xeon)."]}}